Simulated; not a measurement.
{"formula": "Ag2GeTe2S", "space_group": "Cmc2_1", "property": "electronic permittivity and Born charges", "method": {"name": "HSE06 perturbation theory, with the ions held, on the structure from r²SCAN+rVV10", "program": "dft", "known_error": "In our tests of HSE06 on 19 crystals without moments, the electronic permittivity was typically 2% from the measured one, and at worst 35% too low."}, "notes": ["The structure's stability wasn't tested in HSE06.", "The values leave out spin–orbit coupling.", "The remaining notes are on the crystal's structure and ground state.", "r²SCAN+rVV10 puts Cu's and Ag's filled d levels too high, so such a compound's gap is typically 0.6 to 1.1 eV too narrow, and can close."], "caution": "Some of these results are doubtful; see the notes after them.", "structure": {"cell": {"a": 13.102, "b": 7.352, "c": 6.824}, "sites": [["Ag", "8b", 0.1386, 0.1679, 0], ["Ge", "4a", 0, 0.355, 0.4977], ["Te", "8b", 0.1633, 0.1932, 0.3988], ["S", "4a", 0, 0.3616, 0.8517]], "relaxed_in": "r²SCAN+rVV10", "starting_structure": "a calculated one from the Alexandria database"}, "values": {"electronic_permittivity": null, "refractive_index": null, "principal_refractive_indices": null, "birefringence": null, "reflectance_below_the_gap": null, "electronic_polarisability_Å3_per_formula_unit": null, "electronic_permittivity_tensor": null, "born_charges_e": null}, "ground_state": {"method": "r²SCAN+rVV10", "program": "dft", "energy_above_hull_meV_per_atom": 59, "magnetic_order": "none"}, "notes_on_the_results": {"notes": ["The numbers that follow are only as calculated, and are too unsure to count as results. The response to a field didn't converge with the k-points of our usual mesh, and no finer one was run. The DFT code puts the error of ε∞ at 0.63.", "Electronic permittivity ε∞, with the ions held: 9.85 along a, 8.75 along b and 9.86 along c, with a mean of 9.49. Well below the gap and above the vibrations, the mean gives a refractive index of 3.080, and the birefringence is 0.183.", "Born charges in e, as means over directions: Ag +1.08 (principal values +0.84, +1.13 and +1.26), Ge +3.02 (principal values +2.80, +2.82 and +3.44), Te −1.35 (principal values −2.01, −1.05 and −0.98), S −2.48 (principal values −4.69, −1.46 and −1.30).", "Where the gap without exact exchange is narrow or closed, as it is here, HSE06's electronic permittivity can be far off."]}, "run_times": {"this_property": ["HSE06 single point (12 atoms, 36 k-points): 33 s on 16 vCPUs (AMD EPYC).", "HSE06 DFPT permittivity and Born charges with their ground state (12 atoms, 36 k-points, 8×8×8 k-mesh for the field's response in a reduced basis, 2×2×2 k-mesh for the exact exchange in that response): 35 min on 32 vCPUs (AMD EPYC).", "Together these used 19 vCPU-hours."]}}